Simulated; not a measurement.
{"material": "amorphous SiO₂/largely crystalline HfO₂ with an oxide layer of 75% Sn and 25% La", "family": "dipole layers between amorphous silica and largely crystalline hafnia", "design": {"dopant": "Sn", "codopant": "La", "share": 25}, "added_cations_1e14_per_cm2": {"La": 1.81, "Sn": 5.44}, "method": "Learned potentials made this structure. NEP89 quenched the two films, and PET-MAD relaxed them, and then, with every mass set to 25 u, melted the middle of the stack at 5000 K, held it at 3200 K for 4.5 ps, cooled it to 1400 K in 9 ps and then to 100 K, and relaxed it. r²SCAN at 500 eV (PAW, Γ point, dipole correction) then relaxed it for up to 12 steps, towards 0.12 eV/Å. Atoms tagged 0 stayed where the potentials put them, and those tagged 2 moved as one body. The undoped stacks' and crystalline oxides' values were calculated beforehand in the DFT code, with the same PAW files. A threshold shift is the vacuum step of a blank, which is the same stack with a layer of HfO₂, less this stack's.", "check_against_measurements": "This method missed its check: for six elements, differences between mean shifts were 0.32 V off, where 0.25 was allowed and predicting no change gives 0.44. That supports a large change's direction, and not its size. The other quantities are unchecked. No measured shift was compared for Sn.", "limits": "There is no silicon channel, gate metal or fixed charge, and the layer was put at the interface by hand. The potentials have no explicit long-range electrostatics. PET-MAD's energies favour large dipoles more than r²SCAN's do, so it probably exaggerates differences between layers. The slab's free faces can set its gap. The melt's height is fixed by an assumed volume for each oxide, which the added thickness mostly repeats.", "note": "This is one small glass. Its step scatters from glass to glass by 0.6 to 1.2 V, depending on the layer, so only the mean of many is a prediction. A state's shares are as the DFT code divides it among the atoms, and another division would give other shares.", "zero_of_the_shifts": "The blank only adds HfO₂ to HfO₂, which should shift nothing, yet its vacuum step lies 0.26 ± 0.05 V from that of the stack with no layer, for an unknown cause. So the zero of these shifts is unsure by about that much, and those from the blank were mostly more negative than the measured ones. This layer's mean shift is negative from the blank and positive from the stack with no layer, so the calculation doesn't show which way it moves a threshold.", "threshold_shift_of_all_cells_V": {"mean": -0.218, "standard_error": 0.074, "cells": 124, "mean_from_the_stack_with_no_layer": 0.048}, "r2SCAN": {"vacuum_step_hafnia_less_silica_eV": -1.07, "slab_gap_eV": 3.316, "highest_filled_state_shares": {"O": 0.95, "Si": 0.01, "Hf": 0.02, "Sn": 0.01, "La": 0.0}, "lowest_empty_state_shares": {"O": 0.59, "Si": 0.05, "Hf": 0.04, "Sn": 0.31, "La": 0.01}, "threshold_shift_V": -0.607, "largest_force_left_eV_per_angstrom": 0.062, "dopants": {"La": {"effective_coordination_number": 6.0, "oxygen_bond_angstrom": 2.443, "share_of_its_oxygens_on_Si": 0.31, "share_of_its_oxygens_on_Hf": 0.54}, "Sn": {"effective_coordination_number": 4.82, "oxygen_bond_angstrom": 2.01, "share_of_its_oxygens_on_Si": 0.41, "share_of_its_oxygens_on_Hf": 0.52}}, "Si_O_Si_bridges": 40, "oxygens_on_one_Si": 15, "O_O_bonds": 0}, "structure_from_the_learned_potentials": {"cell_angstrom": [10.5, 10.5, 29.0], "elements": "O O O O Si O O Si Si Si O O Si O O O O Si Si O O O O O Si Si O Si O O O O O Si Si Si O Si Si Si Si O O O O O O Si O O O O O O O O O O Si Si Si O O Si O O Si O O O Si O O O Hf O O Hf O O O Hf O O Hf O Hf Hf O O O O Hf Hf Hf O O O Hf Hf O O O O O O O Hf Hf Hf Hf O O Hf Hf O O O O Hf O O Hf Hf O Hf O Hf O O O Hf O O O O O O Hf O O O O O O O Sn O O O O Sn Sn La O Sn O O O O Sn O La O Sn O O", "tags": "01001011111001110110111010011010100000000111001001101010000100000110111021211212122221222112111221122222221111111222111112112112121212122222121111111111111111111111111", "positions_angstrom": [[6.782, 2.084, 7.353], [6.76, 0.041, 11.78], [2.41, 1.189, 8.151], [6.141, 0.869, 5.114], [1.724, 6.007, 11.882], [6.708, 7.78, 6.382], [7.658, 7.568, 13.208], [10.215, 2.038, 10.842], [10.228, 5.018, 9.649], [9.078, 8.124, 12.606], [4.397, 5.064, 14.791], [4.824, 8.987, 5.235], [7.979, 6.825, 6.8], [5.041, 3.318, 12.601], [4.571, 6.355, 9.495], [0.855, 5.816, 10.501], [10.348, 5.186, 8.036], [2.212, 0.441, 9.611], [8.338, 7.151, 9.758], [9.706, 1.882, 7.756], [0.756, 1.051, 10.079], [6.236, 0.043, 16.428], [8.736, 5.584, 9.935], [5.014, 4.557, 7.551], [6.58, 3.118, 13.184], [10.426, 5.354, 6.42], [1.465, 5.712, 5.968], [3.944, 4.022, 15.931], [2.079, 9.366, 9.205], [2.702, 5.34, 8.246], [10.272, 3.477, 10.168], [10.083, 3.88, 5.864], [2.988, 4.989, 11.813], [9.359, 0.531, 8.59], [7.016, 2.098, 5.741], [4.957, 0.007, 5.842], [5.346, 5.989, 5.292], [6.513, 0.741, 8.21], [1.21, 9.049, 7.874], [5.143, 7.518, 5.902], [9.977, 2.309, 6.21], [6.806, 7.436, 10.12], [7.374, 2.636, 11.798], [10.223, 7.768, 13.708], [9.336, 6.486, 5.925], [7.905, 10.429, 8.229], [6.678, 1.934, 14.296], [2.366, 6.455, 7.119], [0.948, 1.643, 5.875], [3.16, 0.398, 10.9], [6.209, 1.33, 9.669], [7.331, 5.355, 6.989], [9.221, 7.856, 10.957], [8.602, 1.874, 5.401], [4.394, 3.848, 10.064], [1.222, 7.476, 7.664], [6.362, 3.542, 5.34], [3.753, 7.246, 6.765], [2.174, 0.802, 6.555], [5.361, 7.059, 10.721], [5.979, 4.816, 6.27], [10.334, 9.829, 8.149], [5.356, 10.391, 7.44], [4.13, 4.898, 8.867], [1.809, 9.721, 6.526], [4.717, 8.379, 11.339], [4.468, 4.451, 11.609], [3.577, 0.885, 5.734], [8.856, 1.188, 10.167], [5.46, 5.781, 11.809], [7.2, 1.273, 10.943], [8.545, 7.534, 8.12], [7.629, 5.543, 22.06], [9.389, 1.723, 20.201], [2.377, 6.662, 22.356], [9.39, 6.826, 20.294], [10.204, 5.157, 15.926], [9.379, 1.411, 22.358], [2.63, 4.29, 19.47], [7.627, 8.07, 21.868], [7.78, 6.973, 18.298], [4.127, 4.079, 23.456], [4.119, 2.822, 21.873], [5.878, 8.035, 23.819], [2.377, 1.414, 22.358], [4.109, 1.63, 18.292], [5.88, 6.661, 22.351], [4.127, 9.328, 23.454], [2.38, 5.228, 23.886], [9.134, 9.757, 12.63], [7.707, 4.426, 18.118], [0.624, 8.069, 21.87], [7.776, 8.264, 19.798], [2.168, 5.672, 18.078], [4.179, 3.073, 19.76], [5.881, 5.227, 23.88], [0.626, 2.82, 21.875], [5.891, 1.658, 20.219], [5.764, 0.411, 18.438], [5.879, 1.411, 22.356], [9.378, 2.784, 23.828], [2.375, 8.036, 23.826], [5.878, 10.475, 23.883], [2.379, 10.477, 23.884], [4.127, 0.296, 22.064], [7.627, 2.819, 21.872], [5.796, 6.915, 20.083], [9.323, 5.576, 18.603], [6.053, 5.659, 18.143], [0.497, 2.845, 19.751], [4.127, 8.074, 19.714], [9.087, 2.757, 16.182], [0.95, 1.839, 17.924], [0.628, 9.324, 23.455], [7.628, 9.324, 23.453], [9.379, 10.474, 23.884], [3.993, 6.716, 18.131], [2.403, 6.986, 20.195], [4.249, 9.448, 18.209], [7.624, 2.992, 19.691], [5.83, 4.192, 19.78], [7.629, 0.294, 22.066], [0.413, 3.245, 16.336], [2.833, 0.913, 14.761], [9.377, 8.033, 23.822], [0.538, 8.213, 19.798], [9.318, 4.2, 20.069], [7.63, 4.077, 23.453], [6.22, 9.478, 19.725], [9.377, 5.226, 23.882], [2.383, 4.347, 16.459], [0.629, 4.076, 23.459], [2.307, 1.699, 20.209], [5.877, 2.787, 23.824], [2.607, 10.362, 16.379], [0.629, 0.293, 22.065], [0.63, 5.541, 22.066], [2.377, 2.786, 23.83], [9.38, 6.66, 22.353], [4.119, 8.071, 21.87], [6.145, 6.491, 16.304], [4.127, 5.545, 22.065], [5.166, 7.813, 14.155], [9.42, 9.297, 19.466], [2.138, 7.563, 12.092], [0.423, 4.274, 18.202], [2.432, 0.52, 18.307], [8.789, 0.151, 15.064], [0.523, 6.86, 18.291], [0.96, 1.808, 14.911], [1.622, 10.291, 13.36], [3.14, 9.295, 12.168], [0.638, 6.417, 14.791], [4.038, 8.188, 16.104], [2.054, 7.048, 16.011], [7.65, 1.474, 16.064], [2.042, 9.455, 19.421], [7.356, 1.698, 18.091], [4.816, 4.167, 17.315], [4.105, 10.167, 13.743], [6.121, 6.105, 14.313], [7.152, 4.509, 13.776], [6.624, 9.705, 13.806], [10.171, 1.966, 12.409], [10.263, 0.48, 13.752], [3.82, 2.504, 15.353], [0.955, 5.389, 13.164]]}, "structure_after_r2SCAN": {"cell_angstrom": [10.5, 10.5, 29.0], "elements": "O O O O Si O O Si Si Si O O Si O O O O Si Si O O O O O Si Si O Si O O O O O Si Si Si O Si Si Si Si O O O O O O Si O O O O O O O O O O Si Si Si O O Si O O Si O O O Si O O O Hf O O Hf O O O Hf O O Hf O Hf Hf O O O O Hf Hf Hf O O O Hf Hf O O O O O O O Hf Hf Hf Hf O O Hf Hf O O O O Hf O O Hf Hf O Hf O Hf O O O Hf O O O O O O Hf O O O O O O O Sn O O O O Sn Sn La O Sn O O O O Sn O La O Sn O O", "tags": "01001011111001110110111010011010100000000111001001101010000100000110111021211212122221222112111221122222221111111222111112112112121212122222121111111111111111111111111", "positions_angstrom": [[6.782, 2.084, 7.353], [6.783, 0.108, 11.721], [2.41, 1.189, 8.151], [6.141, 0.869, 5.114], [1.732, 5.993, 11.879], [6.708, 7.78, 6.382], [7.766, 7.585, 13.076], [10.231, 2.061, 10.798], [10.26, 5.03, 9.644], [9.143, 8.216, 12.466], [4.441, 5.169, 14.472], [4.824, 8.987, 5.235], [7.979, 6.825, 6.8], [5.113, 3.318, 12.511], [4.62, 6.356, 9.41], [0.898, 5.828, 10.477], [10.348, 5.186, 8.036], [2.23, 0.45, 9.603], [8.381, 7.152, 9.737], [9.706, 1.882, 7.756], [0.783, 1.048, 10.102], [6.378, 0.069, 16.135], [8.774, 5.593, 9.96], [5.014, 4.557, 7.551], [6.677, 3.183, 13.031], [10.426, 5.354, 6.42], [1.465, 5.712, 5.968], [3.954, 4.142, 15.609], [2.071, 9.371, 9.212], [2.702, 5.34, 8.246], [10.327, 3.484, 10.109], [10.083, 3.88, 5.864], [2.939, 4.903, 11.865], [9.359, 0.531, 8.59], [7.016, 2.098, 5.741], [4.957, 0.007, 5.842], [5.346, 5.989, 5.292], [6.513, 0.741, 8.21], [1.21, 9.049, 7.874], [5.143, 7.518, 5.902], [9.977, 2.309, 6.21], [6.86, 7.416, 10.134], [7.441, 2.724, 11.639], [10.316, 7.975, 13.581], [9.336, 6.486, 5.925], [7.905, 10.429, 8.229], [6.82, 1.985, 14.112], [2.366, 6.455, 7.119], [0.948, 1.643, 5.875], [3.241, 0.43, 10.833], [6.193, 1.367, 9.64], [7.331, 5.355, 6.989], [9.313, 7.921, 10.841], [8.602, 1.874, 5.401], [4.354, 3.863, 10.066], [1.222, 7.476, 7.664], [6.362, 3.542, 5.34], [3.753, 7.246, 6.765], [2.174, 0.802, 6.555], [5.373, 7.086, 10.624], [5.979, 4.816, 6.27], [10.334, 9.829, 8.149], [5.356, 10.391, 7.44], [4.13, 4.898, 8.867], [1.809, 9.721, 6.526], [4.705, 8.451, 11.07], [4.442, 4.459, 11.605], [3.577, 0.885, 5.734], [8.875, 1.208, 10.126], [5.398, 5.832, 11.755], [7.226, 1.325, 10.872], [8.545, 7.534, 8.12], [7.673, 5.606, 21.624], [9.442, 1.803, 19.781], [2.421, 6.726, 21.92], [9.422, 6.907, 19.847], [10.057, 5.374, 15.845], [9.423, 1.474, 21.921], [2.696, 4.375, 19.146], [7.671, 8.133, 21.431], [7.834, 7.071, 17.841], [4.171, 4.142, 23.02], [4.163, 2.885, 21.437], [5.922, 8.098, 23.383], [2.421, 1.477, 21.922], [4.166, 1.724, 17.861], [5.923, 6.724, 21.915], [4.17, 9.391, 23.018], [2.424, 5.292, 23.45], [9.144, 9.846, 12.472], [7.705, 4.517, 17.682], [0.668, 8.132, 21.434], [7.83, 8.322, 19.366], [2.233, 5.809, 17.804], [4.252, 3.174, 19.323], [5.924, 5.29, 23.444], [0.669, 2.883, 21.439], [5.921, 1.725, 19.802], [5.803, 0.487, 18.082], [5.922, 1.474, 21.92], [9.422, 2.847, 23.392], [2.419, 8.099, 23.39], [5.921, 10.538, 23.447], [2.422, 10.54, 23.448], [4.171, 0.36, 21.628], [7.671, 2.882, 21.436], [5.858, 6.975, 19.665], [9.369, 5.658, 18.041], [6.094, 5.774, 17.789], [0.535, 2.936, 19.352], [4.19, 8.18, 19.305], [9.19, 2.882, 15.852], [1.003, 1.936, 17.526], [0.671, 9.388, 23.019], [7.672, 9.387, 23.017], [9.422, 10.537, 23.448], [4.062, 6.854, 17.747], [2.438, 7.047, 19.745], [4.248, 9.589, 17.842], [7.681, 3.12, 19.292], [5.9, 4.283, 19.417], [7.672, 0.358, 21.63], [0.523, 3.343, 16.017], [2.917, 1.028, 14.468], [9.421, 8.096, 23.386], [0.538, 8.316, 19.375], [9.362, 4.287, 19.571], [7.673, 4.14, 23.016], [6.221, 9.502, 19.324], [9.421, 5.29, 23.446], [2.388, 4.484, 16.066], [0.672, 4.139, 23.023], [2.364, 1.759, 19.778], [5.921, 2.85, 23.388], [2.62, 10.452, 16.042], [0.672, 0.356, 21.629], [0.674, 5.604, 21.63], [2.42, 2.849, 23.393], [9.424, 6.723, 21.917], [4.163, 8.134, 21.434], [6.15, 6.643, 15.958], [4.171, 5.608, 21.629], [5.201, 7.88, 13.782], [9.432, 9.39, 18.999], [2.249, 7.515, 12.103], [0.557, 4.383, 17.859], [2.491, 0.61, 17.956], [8.983, 0.145, 14.991], [0.566, 6.985, 17.882], [1.065, 1.897, 14.63], [1.688, 10.333, 13.121], [3.207, 9.283, 12.041], [0.57, 6.571, 14.694], [4.041, 8.287, 15.723], [2.096, 7.135, 15.765], [7.817, 1.534, 15.816], [2.066, 9.54, 19.053], [7.414, 1.782, 17.754], [4.771, 4.3, 17.026], [4.168, 10.179, 13.598], [6.17, 6.191, 14.007], [7.229, 4.587, 13.586], [6.713, 9.738, 13.723], [10.126, 2.035, 12.36], [10.351, 0.488, 13.598], [3.895, 2.614, 15.062], [0.854, 5.442, 13.128]]}, "run_times": ["melt and quench of 2 cells with the learned potential PET-MAD, 64 runs (167 atoms): 2,199 to 6,487 s each on 4 vCPUs (AMD EPYC, Intel Xeon).", "r²SCAN relaxation, 127 runs (167 atoms): 126 to 1,233 s each on 16 vCPUs (AMD EPYC, Intel Xeon).", "HSE06 single point, 4 runs (167 atoms): 661 to 1,401 s each on 16 vCPUs (AMD EPYC, Intel Xeon)."]}